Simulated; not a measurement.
{"material": "amorphous P₀.₉Mg₀.₁O₂.₃₅ on GaN", "family": "amorphous insulators on GaN and silicon carbide", "design": {"channel": "GaN", "host": "P", "guest": "Mg", "share": 0.1, "nitrogen": 0}, "what": "one cell of amorphous P₀.₉Mg₀.₁O₂.₃₅", "formula": "Mg3O78P30", "method": "Quenched from the melt with the learned potential PET-MAD, which also gave the vibrations, and relaxed with its cell in r²SCAN (our DFT code). The gap with vibrations is from one snapshot, so its difference from the gap at rest is noisy. A gap is at Γ. It passes over one filled level for every 20 anions, and up to as many empty ones that are spread over fewer than ten atoms. The optical permittivity is from r²SCAN in VASP.", "check_against_measurements": {"summary": "Barriers for holes were compared with 18 photoemission values from three groups, mostly of simple oxides on GaN. A change of insulator within one group's values was 0.63 eV off, against 1.03 eV for predicting no change, but among the metal oxides alone it was hardly better than predicting no change. Barriers for electrons failed the same check (1.6 eV off, no better than no change), and oxynitrides, the interface's own dipole and the other properties are unchecked.", "properties": {"barrier for holes": {"bar": "missed, with an error in a change of 0.63 eV, where 0.5 was allowed and predicting no change gives 1.03", "least_change_taken_as_resolved": "0.65 eV"}}, "failed": {"barrier for electrons": "an error in a change of 1.63 eV, against a bar of 0.50 and 1.60 for predicting no change"}}, "known_limit": "Against 12 measured cases on GaN and SiC, ten of this method's conduction edges were within about 0.8 eV, as often high as low. MgO's was about 3 eV too low, and that of an oxide of Al and Ti 1.5 eV too high. So a change in the barrier for electrons between insulators was no better than predicting none.", "caveats": ["By our own rule, a cell is partly crystallised if its cations' strongest Bragg peak is over half a perfect crystal's. Glassy ones have 0.15 to 0.4 of it, and some lie between.", "The hybrid's gaps of these glasses can miss those of real films by about 2 eV either way. Silica's is 9.9 eV against a measured 8.9 (Afanas'ev and Stesmans, 2000), and MgO's barriers on GaN are 2.3 eV for holes and 0.1 for electrons, against a measured 1.2 and 2.8 (Supardan and colleagues, 2019)."], "quench_ps": 14.4, "partly_crystallised": false, "density_g_cm3": 1.875, "optical_permittivity_zz": 1.938, "gap_ev": {"r2scan": 5.06, "hse06": 6.221, "dielectric_dependent_pbe0": 9.918, "dielectric_dependent_pbe0_with_vibrations": 9.529}, "cations": {"Mg": {"anions_around": 5.0, "median_bond_angstrom": 2.053}, "P": {"anions_around": 4.067, "median_bond_angstrom": 1.569}}, "largest_force_left_ev_angstrom": 0.05, "structure_from_learned_potential": {"lattice_angstrom": [[12.858, 0.0, 0.0], [0.0, 12.858, 0.0], [0.0, 0.0, 12.858]], "sites_fractional": [["O", 0.4557, 0.0145, 0.9448], ["O", 0.2596, 0.6303, 0.6599], ["O", 0.9004, 0.3374, 0.9149], ["O", 0.7937, 0.1061, 0.0568], ["P", 0.3524, 0.0559, 0.8891], ["P", 0.5395, 0.4382, 0.4074], ["P", 0.344, 0.7018, 0.6768], ["P", 0.6332, 0.8403, 0.124], ["O", 0.88, 0.4327, 0.1696], ["O", 0.5115, 0.5267, 0.6705], ["O", 0.4821, 0.3299, 0.7014], ["P", 0.5542, 0.082, 0.9784], ["O", 0.034, 0.4032, 0.2844], ["O", 0.84, 0.6399, 0.6963], ["O", 0.8346, 0.5108, 0.8464], ["O", 0.6969, 0.9216, 0.7002], ["P", 0.3954, 0.5388, 0.2599], ["O", 0.6206, 0.6106, 0.9944], ["O", 0.1701, 0.1053, 0.1357], ["P", 0.501, 0.5679, 0.974], ["O", 0.5552, 0.3676, 0.1805], ["P", 0.5361, 0.4133, 0.644], ["O", 0.5431, 0.1047, 0.097], ["P", 0.7582, 0.9997, 0.0302], ["O", 0.8867, 0.1287, 0.8091], ["O", 0.5778, 0.7426, 0.4649], ["P", 0.1028, 0.209, 0.0944], ["O", 0.5279, 0.8756, 0.1025], ["O", 0.5133, 0.4573, 0.0231], ["O", 0.3143, 0.8178, 0.711], ["O", 0.833, 0.9448, 0.9613], ["O", 0.7183, 0.933, 0.1272], ["O", 0.4319, 0.4574, 0.3589], ["P", 0.7173, 0.3173, 0.7285], ["O", 0.4128, 0.7248, 0.5739], ["O", 0.5134, 0.4053, 0.5244], ["O", 0.4173, 0.2898, 0.0565], ["O", 0.9579, 0.1948, 0.6354], ["O", 0.7152, 0.3613, 0.842], ["P", 0.8844, 0.2957, 0.4329], ["P", 0.2668, 0.0463, 0.0982], ["P", 0.7742, 0.9534, 0.6022], ["O", 0.6672, 0.2151, 0.7209], ["O", 0.1483, 0.9012, 0.7469], ["O", 0.7569, 0.4356, 0.0157], ["O", 0.2705, 0.9344, 0.1024], ["O", 0.4192, 0.6356, 0.0099], ["O", 0.6464, 0.0071, 0.9638], ["P", 0.5321, 0.7533, 0.5671], ["O", 0.9807, 0.2415, 0.3806], ["P", 0.4568, 0.3832, 0.1048], ["P", 0.8003, 0.5144, 0.1111], ["O", 0.4976, 0.0072, 0.2701], ["O", 0.3792, 0.4489, 0.17], ["O", 0.6623, 0.7607, 0.2023], ["O", 0.5249, 0.8737, 0.6081], ["O", 0.3589, 0.1055, 0.1588], ["P", 0.8132, 0.4077, 0.9118], ["P", 0.6625, 0.7069, 0.9332], ["O", 0.2815, 0.0926, 0.9795], ["O", 0.8289, 0.3297, 0.6877], ["P", 0.0318, 0.9295, 0.7894], ["P", 0.9231, 0.0998, 0.7047], ["O", 0.7994, 0.2294, 0.4659], ["O", 0.2274, 0.7806, 0.8897], ["O", 0.0449, 0.9899, 0.8874], ["O", 0.6902, 0.2307, 0.2361], ["O", 0.1714, 0.2964, 0.0737], ["O", 0.6666, 0.5693, 0.7692], ["O", 0.3091, 0.957, 0.8372], ["P", 0.5963, 0.9656, 0.6403], ["P", 0.5896, 0.276, 0.2552], ["O", 0.5619, 0.1756, 0.9127], ["O", 0.4931, 0.5954, 0.2333], ["Mg", 0.5142, 0.1877, 0.7645], ["O", 0.8552, 0.3876, 0.3582], ["O", 0.9553, 0.8488, 0.7699], ["O", 0.6782, 0.7958, 0.0055], ["P", 0.9247, 0.4599, 0.2806], ["P", 0.9467, 0.3182, 0.6471], ["O", 0.9384, 0.3548, 0.5306], ["Mg", 0.9307, 0.0755, 0.9529], ["P", 0.2429, 0.8544, 0.807], ["P", 0.7829, 0.605, 0.7859], ["O", 0.588, 0.6963, 0.6584], ["O", 0.6689, 0.9986, 0.5449], ["O", 0.8286, 0.0569, 0.6369], ["O", 0.4294, 0.6733, 0.7585], ["P", 0.0702, 0.2854, 0.3029], ["O", 0.1745, 0.2759, 0.3431], ["O", 0.0135, 0.0231, 0.6958], ["P", 0.4726, 0.0912, 0.2005], ["O", 0.7689, 0.6879, 0.8799], ["O", 0.0225, 0.3709, 0.7097], ["O", 0.7112, 0.527, 0.1846], ["O", 0.6171, 0.5217, 0.3974], ["Mg", 0.6351, 0.6273, 0.2718], ["O", 0.8538, 0.6008, 0.0615], ["O", 0.6591, 0.3994, 0.6553], ["O", 0.5821, 0.7233, 0.8451], ["O", 0.2962, 0.5838, 0.2863], ["O", 0.835, 0.8751, 0.5508], ["O", 0.5089, 0.5411, 0.8552], ["O", 0.9227, 0.5677, 0.311], ["P", 0.5467, 0.622, 0.7596], ["O", 0.0376, 0.2247, 0.2033], ["O", 0.025, 0.1658, 0.0218], ["O", 0.5782, 0.3284, 0.3678], ["O", 0.4903, 0.2027, 0.253], ["O", 0.3737, 0.1386, 0.8128], ["O", 0.5347, 0.0467, 0.6914]]}, "structure_after_r2scan": {"lattice_angstrom": [[12.329, -0.351, -0.064], [-0.351, 13.349, -0.201], [-0.064, -0.201, 12.122]], "sites_fractional": [["O", 0.4617, 0.0066, 0.9641], ["O", 0.2203, 0.667, 0.5985], ["O", 0.9209, 0.4058, 0.9443], ["O", 0.8317, 0.0624, 0.0814], ["P", 0.3592, 0.0366, 0.8947], ["P", 0.544, 0.4293, 0.4131], ["P", 0.3258, 0.7053, 0.6359], ["P", 0.6097, 0.8385, 0.1422], ["O", 0.884, 0.4752, 0.185], ["O", 0.5046, 0.4999, 0.654], ["O", 0.4936, 0.3121, 0.7139], ["P", 0.5689, 0.0734, 0.9958], ["O", 0.0396, 0.4067, 0.2781], ["O", 0.8111, 0.6773, 0.7085], ["O", 0.8235, 0.5442, 0.8529], ["O", 0.7376, 0.9134, 0.6817], ["P", 0.375, 0.4991, 0.2704], ["O", 0.567, 0.6133, 0.9977], ["O", 0.17, 0.1177, 0.1434], ["P", 0.4507, 0.5524, 0.9648], ["O", 0.5578, 0.3744, 0.1568], ["P", 0.5435, 0.3925, 0.6474], ["O", 0.562, 0.0981, 0.1214], ["P", 0.7722, 0.9693, 0.0387], ["O", 0.8918, 0.1069, 0.8027], ["O", 0.5903, 0.7383, 0.4417], ["P", 0.1088, 0.2115, 0.0831], ["O", 0.5189, 0.9021, 0.1567], ["O", 0.4777, 0.4449, 0.9996], ["O", 0.3302, 0.8113, 0.7036], ["O", 0.8323, 0.9174, 0.9505], ["O", 0.7254, 0.8997, 0.1325], ["O", 0.4302, 0.4191, 0.36], ["P", 0.7361, 0.3268, 0.7437], ["O", 0.4097, 0.7339, 0.5389], ["O", 0.5286, 0.365, 0.5213], ["O", 0.4172, 0.2677, 0.0417], ["O", 0.9638, 0.2053, 0.6374], ["O", 0.7277, 0.3761, 0.8621], ["P", 0.8807, 0.3221, 0.4431], ["P", 0.2642, 0.0521, 0.1121], ["P", 0.808, 0.9431, 0.5712], ["O", 0.6909, 0.223, 0.7348], ["O", 0.1641, 0.9052, 0.7159], ["O", 0.7486, 0.4765, 0.0338], ["O", 0.2549, 0.9456, 0.1285], ["O", 0.3569, 0.5987, 0.0083], ["O", 0.6573, 0.9986, 0.979], ["P", 0.5368, 0.7463, 0.5481], ["O", 0.9544, 0.2567, 0.3686], ["P", 0.4444, 0.3663, 0.0899], ["P", 0.795, 0.5518, 0.1408], ["O", 0.4974, 0.0441, 0.3183], ["O", 0.3625, 0.4165, 0.1672], ["O", 0.6286, 0.7474, 0.2032], ["O", 0.5501, 0.8567, 0.6057], ["O", 0.3668, 0.1107, 0.1717], ["P", 0.8175, 0.4495, 0.9314], ["P", 0.6062, 0.7083, 0.9351], ["O", 0.2828, 0.0809, 0.9823], ["O", 0.8559, 0.3465, 0.7112], ["P", 0.0481, 0.943, 0.757], ["P", 0.9425, 0.1021, 0.6936], ["O", 0.7837, 0.2712, 0.4856], ["O", 0.1951, 0.7675, 0.8588], ["O", 0.0603, 0.9712, 0.8763], ["O", 0.7116, 0.2583, 0.1998], ["O", 0.1853, 0.2956, 0.0651], ["O", 0.6425, 0.5703, 0.7748], ["O", 0.3132, 0.931, 0.8569], ["P", 0.6276, 0.9522, 0.6302], ["P", 0.6102, 0.2974, 0.2344], ["O", 0.5813, 0.1603, 0.9245], ["O", 0.4674, 0.5714, 0.2456], ["Mg", 0.5353, 0.17, 0.7663], ["O", 0.8645, 0.419, 0.3777], ["O", 0.9539, 0.886, 0.7086], ["O", 0.5974, 0.8021, 0.0044], ["P", 0.9473, 0.483, 0.2979], ["P", 0.9728, 0.3235, 0.6615], ["O", 0.9635, 0.3632, 0.5412], ["Mg", 0.9442, 0.0473, 0.9503], ["P", 0.2414, 0.8447, 0.7907], ["P", 0.7573, 0.6266, 0.7972], ["O", 0.5732, 0.6737, 0.6366], ["O", 0.6902, 0.9829, 0.5224], ["O", 0.8674, 0.0491, 0.5998], ["O", 0.393, 0.6356, 0.7081], ["P", 0.0598, 0.2919, 0.297], ["O", 0.1623, 0.274, 0.3494], ["O", 0.0537, 0.0528, 0.6905], ["P", 0.4823, 0.1064, 0.2253], ["O", 0.7264, 0.6991, 0.9015], ["O", 0.0633, 0.363, 0.7272], ["O", 0.706, 0.5492, 0.223], ["O", 0.5942, 0.5304, 0.4333], ["Mg", 0.6055, 0.6369, 0.3046], ["O", 0.8439, 0.6425, 0.0949], ["O", 0.6728, 0.3989, 0.666], ["O", 0.5346, 0.7117, 0.8299], ["O", 0.2695, 0.5235, 0.3103], ["O", 0.8574, 0.8733, 0.4976], ["O", 0.4637, 0.5353, 0.8378], ["O", 0.979, 0.5808, 0.3443], ["P", 0.5169, 0.6048, 0.7394], ["O", 0.0279, 0.2349, 0.1862], ["O", 0.0378, 0.1608, 0.9967], ["O", 0.621, 0.3596, 0.3476], ["O", 0.5093, 0.2222, 0.258], ["O", 0.3872, 0.1051, 0.8054], ["O", 0.5708, 0.029, 0.6922]]}, "run_times": ["r²SCAN and HSE06 on the channel's crystal in our DFT code (4 atoms): 11 s on 16 vCPUs (Intel Xeon).", "melt, quench and vibrations of the glass with PET-MAD, 6 runs (111 atoms): 1,354 to 2,381 s each on 4 vCPUs (AMD EPYC, Intel Xeon).", "r²SCAN relaxation of the glass in our DFT code, 6 runs (111 atoms): 363 to 863 s each on 16 vCPUs (AMD EPYC, Intel Xeon).", "levels of the glass in our DFT code, once with HSE06 and twice with dielectric-dependent PBE0, 6 runs (111 atoms): 276 to 502 s each on 16 vCPUs (AMD EPYC, Intel Xeon).", "melt and quench of the insulator on the channel with PET-MAD, 10 runs (288 atoms): 919 to 1,738 s each on 16 vCPUs (AMD EPYC, Intel Xeon).", "r²SCAN relaxation of the stack in our DFT code, 10 runs (378 atoms): 528 to 1,301 s each on 16 vCPUs (AMD EPYC, Intel Xeon)."]}